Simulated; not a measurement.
{"formula": "C16H15F3N2S", "space_group": "P-1", "property": "band gap", "method": {"name": "HSE06, without phonons or spin–orbit coupling, but for the values that name the coupling", "program": "dft", "known_error": "In our tests on crystals of molecules or rare-gas atoms, HSE06's gap was 2 to 4.6 eV narrower than our G₀W₀'s and 3.8 narrower than one measured band gap, though 0.3 above one edge of absorption."}, "notes": ["Coordinates of k are in the reciprocal axes of the conventional cell."], "caution": "The crystal's structure or ground state is in some doubt; see the notes after the results.", "structure": {"cell": {"a": 6.509, "b": 6.993, "c": 16.333, "alpha": 76.07, "beta": 82.63, "gamma": 94.58}, "sites": [["C", "2i", 0.0583, 0.2963, 0.2424], ["C", "2i", 0.0166, 0.6351, 0.8338], ["C", "2i", 0.0203, 0.8549, 0.1661], ["C", "2i", 0.0483, 0.8249, 0.2508], ["C", "2i", 0.0697, 0.7345, 0.6798], ["C", "2i", 0.2321, 0.6183, 0.4169], ["C", "2i", 0.2231, 0.5958, 0.8309], ["C", "2i", 0.1907, 0.9144, 0.1013], ["C", "2i", 0.2468, 0.8565, 0.2723], ["C", "2i", 0.2738, 0.8325, 0.3641], ["C", "2i", 0.3066, 0.531, 0.9134], ["C", "2i", 0.2776, 0.6966, 0.6775], ["C", "2i", 0.3538, 0.6234, 0.7539], ["C", "2i", 0.3893, 0.9441, 0.1218], ["C", "2i", 0.4168, 0.9158, 0.2069], ["C", "2i", 0.4217, 0.3236, 0.4303], ["H", "2i", 0.0851, 0.219, 0.6986], ["H", "2i", 0.1348, 0.167, 0.85], ["H", "2i", 0.0116, 0.7906, 0.6202], ["H", "2i", 0.0827, 0.3847, 0.1057], ["H", "2i", 0.0786, 0.5517, 0.4111], ["H", "2i", 0.1661, 0.9163, 0.3944], ["H", "2i", 0.2168, 0.2598, 0.2408], ["H", "2i", 0.2329, 0.6107, 0.4845], ["H", "2i", 0.1676, 0.9375, 0.0352], ["H", "2i", 0.4315, 0.892, 0.3685], ["H", "2i", 0.3797, 0.8868, 0.5593], ["H", "2i", 0.5102, 0.5838, 0.3427], ["H", "2i", 0.4285, 0.055, 0.7772], ["H", "2i", 0.5146, 0.5953, 0.7536], ["H", "2i", 0.477, 1.0082, 0.9282], ["N", "2i", 0.3926, 0.5057, 0.3879], ["N", "2i", 0.4076, 0.7551, 0.598], ["S", "2i", 0.2545, 0.1932, 0.5175], ["F", "2i", 0.2341, 0.3415, 0.956], ["F", "2i", 0.2494, 0.6437, 0.967], ["F", "2i", 0.5157, 0.5423, 0.9023]], "relaxed_in": "r²SCAN+rVV10", "starting_structure": "a measured one from the Crystallography Open Database"}, "values": {"band_gap_eV": 4.24, "gap_type": "indirect", "valence_top_at": "zone-boundary point k = (0, 0.5, 0)", "conduction_bottom_at": "zone-boundary point k = (−0.5, 0.5, 0.5)", "least_direct_gap_eV": 4.3, "least_direct_gap_at": "zone-boundary point k = (0, 0.5, 0)", "band_gap_with_spin_orbit_eV": 4.24}, "ground_state": {"method": "r²SCAN+rVV10", "program": "dft", "energy_above_hull_meV_per_atom": 226, "band_gap_eV": 3.47, "magnetic_order": "none"}, "notes_on_the_results": {"notes": ["Spin–orbit coupling doesn't change the gap in r²SCAN on this structure, and so is taken not to change HSE06's.", "The remaining notes are on the crystal's structure and ground state.", "The crystal's relaxation moved far from the starting structure.", "Its volume ends 10% smaller and its cell's a ends 7% shorter than in the measured structure from which it began. The calculation leaves out thermal and zero-point expansion."]}, "run_times": {"this_property": ["HSE06 single point with band energies (74 atoms, 9 k-points, bands at 7 k-points): 25 s on 32 vCPUs (AMD EPYC).", "r²SCAN single point, 2 runs (74 atoms): 17 s (16 k-points) and 36 s (60 k-points) on 16 vCPUs (Intel Xeon).", "r²SCAN single point with band energies, 3 runs (74 atoms, 16 k-points): from 21 s (bands at 15 k-points) to 69 s (bands at 72 k-points) on 16 vCPUs (Intel Xeon), summing to 2.1 min.", "r²SCAN+SOC single point with band energies (74 atoms, 16 k-points, with a search for the band edges over many further k-points): 66 s on 16 vCPUs (Intel Xeon).", "Together these used 79 vCPU-minutes.", "Of these, the runs added for a study of the band edges with spin–orbit coupling (methods run: r²SCAN, r²SCAN+SOC) used 65 vCPU-minutes.", "A calculation may also rest on runs that weren't added for it."]}}